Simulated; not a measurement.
{"formula": "La2PtIn", "space_group": "Cmcm", "property": "electric field gradients and quadrupole couplings", "method": {"name": "r²SCAN", "program": "our DFT code", "known_error": "These runs use's own PAW data, which differ from the ground state's."}, "notes": ["The gradients are for atoms at rest. Vzz is the tensor's principal value of largest size. A coupling is the size of eQVzz/h, for the isotope's tabulated quadrupole moment Q (Stone, IAEA, INDC(NDS)-0833, 2021).", "Spin–orbit coupling is left out, which can move the gradients at and beside Pt and In. In our tests it moved some heavy elements' by next to nothing, and Bi's in Bi₂Se₃ by over half.", "We haven't compared a gradient at Pt with measurement, so the known error doesn't cover it."], "caution": "Some of these results are doubtful; see the notes after them.", "structure": {"cell": {"a": 4.082, "b": 15.395, "c": 7.512}, "sites": [["La", "8f", 0, 0.1381, 0.0057], ["Pt", "4c", 0, 0.3023, 0.25], ["In", "4c", 0, 0.4972, 0.25]], "relaxed_in": "r²SCAN", "starting_structure": "a calculated one from the Alexandria database"}, "values": {"sites": {"La": {"Vzz_1e21_V_per_m2": -4.76, "asymmetry": 0.73, "isotope": "139La", "quadrupole_coupling_size_MHz": 23.7, "highest_NQR_line_MHz": 4.79}, "Pt": {"Vzz_1e21_V_per_m2": -42.8, "asymmetry": 0.11, "Vzz_axis": "along b (towards a neighbouring In)"}, "In": {"Vzz_1e21_V_per_m2": -11.7, "asymmetry": 0.42, "isotope": "115In", "quadrupole_coupling_size_MHz": 219, "highest_NQR_line_MHz": 36.0}}}, "ground_state": {"method": "r²SCAN", "program": "our DFT code", "energy_above_hull_meV_per_atom": 47, "magnetic_order": "none"}, "repeats": [{"of": "a calculation of field gradients", "report": ["Electric field gradients at Pt, by VASP in r²SCAN, for the crystal at rest. Vzz is the tensor's principal value of largest size, in 10²¹ V/m², and η its asymmetry. Every atom is held where it was in our DFT code's calculation of the field gradients.", "Pt: Vzz = −45.7 along b (towards a neighbouring In) and η = 0.07.", "Vzz at other sites: La −4.63, In −10.4.", "Spin–orbit coupling is left out, which can move the gradients at and beside Pt and In.", "The number of sites follows from the structure, which the repeat holds, so it isn't checked.", "In our repeats of about 150 crystals, VASP's gradients of over 10²¹ V/m² at Os to Hg differed in size from those of our DFT code by a median 19%, and were the larger four times in five."]}], "notes_on_the_results": {"notes": ["By Löwdin's projections in our DFT code, Pt's d orbitals hold 8.95 electrons, and dxy + dx²−y² − (dxz + dyz)/2 − dz² is −0.01, with z along the axis of Vzz. These counts move charge from anions to cations, so they compare only between sites with like neighbours, and to about 0.03 electron. A positive imbalance makes Vzz more positive, but uneven p orbitals, which aren't counted, often outweigh it.", "The gradient at Pt is what is left of large parts that cancel.", "At La and In, a coarser mesh of k-points may change the gradient by up to a quarter, or by 0.04 × 10²¹ V/m² where it is small."]}, "run_times": {"this_property": ["Our DFT code, r²SCAN single point with electric field gradients (8 atoms, 1,764 k-points): 2.3 min on 4 vCPUs (Intel Xeon).", "Our DFT code, r²SCAN single point with electric field gradients on a coarser k-mesh as a check (8 atoms, 1,125 k-points): 2.9 min on 4 vCPUs (Intel Xeon).", "Our DFT code, r²SCAN single point (8 atoms, 400 k-points): 42 s on 4 vCPUs (AMD EPYC).", "Together these used 23 vCPU-minutes."]}}